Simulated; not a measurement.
{"formula": "Tl2NpSnS4", "space_group": "P2/m", "property": "effective masses", "method": {"name": "r²SCAN+rVV10 without spin–orbit coupling or phonons, as the bare bands' conductivity masses, averaged over each edge's carriers at 300 K", "program": "The DFT code and BoltzTraP2 26.3.1", "known_error": "We have no test on magnets or on bands as narrow as its electrons', whose masses depend strongly on the functional, and whose real carriers often hop as small polarons."}, "notes": ["A carrier's mass is the harmonic mean over directions.", "The distance to the next band is the least at one k-point, among the states within 0.1 eV of the edge.", "The moments are held in their order, which a real crystal may have lost at 300 K. Another order, even of nearly the same energy, can halve or double a heavy mass.", "In reality an actinide's 5f bands are much changed by spin–orbit coupling and by correlation, which are left out, so the figures for any edge that is made of them are only a rough guide.", "The remaining notes are on the crystal's structure and ground state.", "A partly filled 5f shell has several states in r²SCAN, and a calculation can end in one that is up to 0.1 eV per atom above the lowest, with another gap and another ranking of the magnetic orders.", "The ground state's moments on neptunium are the spins alone, without the orbital moments that spin–orbit coupling brings. The real moments on neptunium, and their order, may be quite different, or they may vanish.", "r²SCAN puts the filled 5f levels of neptunium too high and the empty ones too low, so the real gap may be much wider than r²SCAN's.", "r²SCAN+rVV10 can choose the wrong magnetic order, or give one to a crystal that really has none."], "caution": "Some of these results are doubtful; see the notes after them.", "values": {"electron_mass_mₑ": 4.3, "electron_masses_by_direction_mₑ": {"along b": 2.9, "along c": 3.0, "normal to the bc plane": 43}, "electron_density_of_states_mass_mₑ": 5.9, "effective_density_of_conduction_states_at_300_K_per_cm3": 3.6e+20, "distance_to_the_next_conduction_band_of_its_spin_eV": 0.07, "hole_mass_mₑ": 0.39, "hole_masses_by_direction_mₑ": {"at 17° from [101]": 0.27, "along b": 0.29, "at 13° from [10−1]": 1.5}, "hole_density_of_states_mass_mₑ": 0.46, "effective_density_of_valence_states_at_300_K_per_cm3": 7.9e+18, "distance_to_the_next_valence_band_of_its_spin_eV": 0.68}, "structure": {"cell": {"a": 7.178, "b": 4.073, "c": 7.619, "beta": 107.32}, "sites": [["Tl", "1a", 0, 0, 0], ["Tl", "1e", 0.5, 0.5, 0], ["Np", "1f", 0, 0.5, 0.5], ["Sn", "1g", 0.5, 0, 0.5], ["S", "2m", 0.2213, 0, 0.7001], ["S", "2n", 0.2454, 0.5, 0.298]], "relaxed_in": "r²SCAN+rVV10", "starting_structure": "a calculated one from the Alexandria database"}, "ground_state": {"method": "r²SCAN+rVV10", "program": "dft", "energy_above_hull_meV_per_atom": 36, "magnetic_order": "antiferromagnetic"}, "notes_on_the_results": {"notes": ["The gap of these bands, 0.16 eV, is well under HSE06's, 0.80, so a light band's mass is probably too light.", "The magnetic cell is twice as large as the crystal's primitive cell. That folds the bands, so the next band can be the same one, brought from another wavevector."]}, "run_times": {"this_property": ["r²SCAN+rVV10 single point with band energies, 7 runs (16 atoms, 100 k-points, spin-polarised): from 80 s (bands at 39 k-points) to 3.9 min (bands at 320 k-points) on 16 vCPUs (Intel Xeon), summing to 16 min.", "BoltzTraP2, band interpolation and Boltzmann transport (16 atoms, 10 bands, 677 irreducible k-points): 19 s on 4 vCPUs (AMD EPYC).", "Together these used 4.4 vCPU-hours."]}}